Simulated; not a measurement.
{"series": "Y on Si's site in different crystals", "what_changes": "the host, in order of its band gap", "about": "These values are gathered from the members' own records, and the series may have further members that aren't given here. A pair of members is compared in the methods that have both. The methods disagree on it if two put it in opposite orders, each by more than any stated margin, and it's otherwise too close to tell if one is within that margin. Signs are counted likewise. A percentage is null where the mean size is within the margin. Agreement between methods doesn't show that they're right.", "quantities": [{"quantity": "the donor level, at which it stops being positive, in eV below the conduction-band bottom", "methods_and_checks": ["Each member is one guest atom in a supercell at one k-point, corrected for the cell's size, and usually by a larger cell in r²SCAN, which in narrow gaps has four. With VASP its structures were searched for in PBEsol and relaxed in r²SCAN, with rVV10 where that is named. The hybrids HSE06 and DD-RSH-CAM, in our DFT code, start mainly from those and from each other's, and r²SCAN's levels are set against HSE06's band edges, so the three aren't independent. Spin–orbit coupling is left out. Where an element has several sites, members may be on different ones. A value that isn't settled is left out, and the members' own records have further doubts. On 104 measured levels r²SCAN was 14% of the gap off on average, which passed our mark. It missed on 3d metals on a site and in Ge. On 105 measured levels HSE06 was 13% of the gap off on average, which passed our mark. It missed on 3d metals on a site, on interstitials and in Ge. On 98 measured levels DD-RSH-CAM was 16% of the gap off on average, which passed our mark. It missed on 3d metals on a site, on interstitials, in Ge, on single acceptors, on interstitial hydrogen and on 3d metals. The tests of the method as it's run here weren't blind: the calculation, and our rules for which values count, were refined after results on those cases had been seen, though nothing was fitted to them. In earlier blind tests against measurement, all three passed our mark on hydrogen and missed it on single donors, and r²SCAN passed it on 3d metals and missed it on single acceptors. A level in the gap is never negative, so the tally of signs says nothing here."], "members": [{"member": "GeSi3 (P-4m2)", "note": "It is (+1/−1) in HSE06.", "r²SCAN": 0.58, "HSE06": 0.66, "DD-RSH-CAM": 0.64}, {"member": "GeSi (F-43m)", "r²SCAN": 0.79, "HSE06": 0.84, "DD-RSH-CAM": 0.78}, {"member": "Si (Fd-3m)", "r²SCAN": 0.69, "HSE06": 0.77, "DD-RSH-CAM": 0.73}, {"member": "SiC (F-43m)", "note": "It isn't settled in r²SCAN. HSE06 isn't given the part of the larger supercell's change that it has already gained.", "HSE06": 1.85, "DD-RSH-CAM": 1.88}, {"member": "SiC (P6_3mc)", "r²SCAN": 2.69, "HSE06": 2.96, "DD-RSH-CAM": 2.99}, {"member": "Si2CN4 (Aea2)", "note": "It is (+3/0) in HSE06. It is (+2/0) in DD-RSH-CAM. It isn't settled in r²SCAN.", "HSE06": 5.07, "DD-RSH-CAM": 5.92}, {"member": "Si3N4 (P6_3/m)", "note": "None is counted, though there may be one, in r²SCAN. It isn't settled in HSE06 and DD-RSH-CAM. At a charge of +2 the larger supercell gave no usable energy for its lowest state. It was also given starting structures that our other runs suggested, which other members may have lacked."}, {"member": "Si3N4 (P31c)", "note": "It is (+2/0) in r²SCAN.", "r²SCAN": 5.83, "HSE06": 5.77, "DD-RSH-CAM": 6.15}, {"member": "Si2ON2 (Cmc2_1)", "note": "It is (+3/0) in HSE06 and DD-RSH-CAM. It isn't settled in r²SCAN.", "HSE06": 5.97, "DD-RSH-CAM": 6.64}, {"member": "SiO2 (P3_221)", "note": "It is (+1/−1) in HSE06. It is (+3/0) in DD-RSH-CAM. It isn't settled in r²SCAN. It was also given starting structures that our other runs suggested, which other members may have lacked.", "HSE06": 6.14, "DD-RSH-CAM": 7.74}], "agreement": {"margin": 0.05, "all methods": {"on_each_member's_sign": {"agree": 9, "disagree": 0}, "on_each_pair's_order": {"agree": 35, "disagree": 0, "too_close_to_tell": 1}}, "DD-RSH-CAM against HSE06": {"on_each_member's_sign": {"agree": 9, "disagree": 0}, "on_each_pair's_order": {"agree": 35, "disagree": 0, "too_close_to_tell": 1}, "mean_difference": 0.382, "mean_absolute_difference_as_percent_of_the_mean_size": 12.3, "mean_absolute_difference_in_changes_between_members_as_percent_of_their_mean_size": 21.8}, "r²SCAN against HSE06": {"on_each_member's_sign": {"agree": 5, "disagree": 0}, "on_each_pair's_order": {"agree": 10, "disagree": 0}, "mean_difference": -0.084, "mean_absolute_difference_as_percent_of_the_mean_size": 4.9, "mean_absolute_difference_in_changes_between_members_as_percent_of_their_mean_size": 5.6}}}, {"quantity": "the acceptor level, at which it turns negative, in eV above the valence-band top", "methods_and_checks": ["Each member is one guest atom in a supercell at one k-point, corrected for the cell's size, and usually by a larger cell in r²SCAN, which in narrow gaps has four. With VASP its structures were searched for in PBEsol and relaxed in r²SCAN, with rVV10 where that is named. The hybrids HSE06 and DD-RSH-CAM, in our DFT code, start mainly from those and from each other's, and r²SCAN's levels are set against HSE06's band edges, so the three aren't independent. Spin–orbit coupling is left out. Where an element has several sites, members may be on different ones. A value that isn't settled is left out, and the members' own records have further doubts. On 104 measured levels r²SCAN was 14% of the gap off on average, which passed our mark. It missed on 3d metals on a site and in Ge. On 105 measured levels HSE06 was 13% of the gap off on average, which passed our mark. It missed on 3d metals on a site, on interstitials and in Ge. On 98 measured levels DD-RSH-CAM was 16% of the gap off on average, which passed our mark. It missed on 3d metals on a site, on interstitials, in Ge, on single acceptors, on interstitial hydrogen and on 3d metals. The tests of the method as it's run here weren't blind: the calculation, and our rules for which values count, were refined after results on those cases had been seen, though nothing was fitted to them. In earlier blind tests against measurement, all three passed our mark on hydrogen and missed it on single donors, and r²SCAN passed it on 3d metals and missed it on single acceptors. A level in the gap is never negative, so the tally of signs says nothing here."], "members": [{"member": "GeSi3 (P-4m2)", "note": "It is (+1/−1) in HSE06.", "r²SCAN": 0.38, "HSE06": 0.26, "DD-RSH-CAM": 0.25}, {"member": "GeSi (F-43m)", "r²SCAN": 0.44, "HSE06": 0.35, "DD-RSH-CAM": 0.31}, {"member": "Si (Fd-3m)", "r²SCAN": 0.66, "HSE06": 0.55, "DD-RSH-CAM": 0.52}, {"member": "SiC (F-43m)", "note": "HSE06 isn't given the part of the larger supercell's change that it has already gained.", "r²SCAN": 1.14, "HSE06": 0.93, "DD-RSH-CAM": 1.11}, {"member": "SiC (P6_3mc)", "r²SCAN": 0.99, "HSE06": 0.79, "DD-RSH-CAM": 0.97}, {"member": "Si2CN4 (Aea2)", "note": "It rests on a trapped carrier's orbital in r²SCAN.", "r²SCAN": 1.43, "HSE06": 0.8, "DD-RSH-CAM": 1.71}, {"member": "Si3N4 (P6_3/m)", "note": "At a charge of +2 the larger supercell gave no usable energy for its lowest state. It was also given starting structures that our other runs suggested, which other members may have lacked.", "r²SCAN": 0.98, "HSE06": 0.63, "DD-RSH-CAM": 1.17}, {"member": "ZrSiO4 (I4_1/amd)", "note": "It rests on a trapped carrier's orbital in r²SCAN. It isn't settled in HSE06 and DD-RSH-CAM. It was also given starting structures that our other runs suggested, which other members may have lacked.", "r²SCAN": 1.94}, {"member": "Si3N4 (P31c)", "r²SCAN": 1.78, "HSE06": 1.47, "DD-RSH-CAM": 2.08}, {"member": "Si2ON2 (Cmc2_1)", "note": "It rests on a trapped carrier's orbital in r²SCAN.", "r²SCAN": 1.63, "HSE06": 1.0, "DD-RSH-CAM": 2.12}, {"member": "HfSiO4 (I4_1/amd)", "note": "It rests on a trapped carrier's orbital in r²SCAN. It was also given starting structures that our other runs suggested, which other members may have lacked.", "r²SCAN": 2.22, "HSE06": 1.71, "DD-RSH-CAM": 2.67}, {"member": "SiO2 (P3_221)", "note": "It is (+1/−1) in HSE06. It rests on a trapped carrier's orbital in r²SCAN. It was also given starting structures that our other runs suggested, which other members may have lacked.", "r²SCAN": 2.81, "HSE06": 1.68, "DD-RSH-CAM": 3.95}], "agreement": {"margin": 0.05, "all methods": {"on_each_member's_sign": {"agree": 11, "disagree": 0}, "on_each_pair's_order": {"agree": 49, "disagree": 3, "too_close_to_tell": 3}}, "HSE06 against r²SCAN": {"on_each_member's_sign": {"agree": 11, "disagree": 0}, "on_each_pair's_order": {"agree": 51, "disagree": 1, "too_close_to_tell": 3}, "mean_difference": -0.39, "mean_absolute_difference_as_percent_of_the_mean_size": 29.7, "mean_absolute_difference_in_changes_between_members_as_percent_of_their_mean_size": 39.3}, "DD-RSH-CAM against r²SCAN": {"on_each_member's_sign": {"agree": 11, "disagree": 0}, "on_each_pair's_order": {"agree": 52, "disagree": 1, "too_close_to_tell": 2}, "mean_difference": 0.218, "mean_absolute_difference_as_percent_of_the_mean_size": 22.8, "mean_absolute_difference_in_changes_between_members_as_percent_of_their_mean_size": 47.5}}}, {"quantity": "formation energy from the elements at 0 K, with the Fermi level in mid-gap, in eV", "methods_and_checks": ["The guest comes from its element at 0 K, and any atom that it replaces returns to its own, so no compound limits their chemical potentials. The Fermi level is in the middle of HSE06's gap, and each method has its own lowest charge there. The elements have r²SCAN's structures and magnetic orders in each method, but for weak moments and moves worth under 0.05 eV, and any change that r²SCAN found in a larger supercell is added in each. Unless it's noted otherwise, the r²SCAN and rev-vdW-DF2 values are VASP's, shifted by our DFT code's difference from it on single points in r²SCAN. The HSE06 value comes from the same code and supercells as its levels, with no dispersion forces. The rev-vdW-DF2 value comes from single points in VASP on r²SCAN's structures and spins, at each charge within 0.5 eV of the lowest in r²SCAN. HSE06's and rev-vdW-DF2's formation energies haven't been checked against measurements."], "members": [{"member": "GeSi3 (P-4m2)", "note": "HSE06's value rests on elemental Y, and a hybrid is poorly suited to a metal with partly filled d bands.", "r²SCAN": 2.12, "HSE06": 2.12, "rev-vdW-DF2": 1.87}, {"member": "GeSi (F-43m)", "note": "HSE06's value rests on elemental Y, and a hybrid is poorly suited to a metal with partly filled d bands.", "r²SCAN": 1.72, "HSE06": 1.77, "rev-vdW-DF2": 1.35}, {"member": "Si (Fd-3m)", "note": "The charge in mid-gap is 0 in r²SCAN, −1 in HSE06, −1 in rev-vdW-DF2. HSE06's value rests on elemental Y, and a hybrid is poorly suited to a metal with partly filled d bands.", "r²SCAN": 2.4, "HSE06": 2.5, "rev-vdW-DF2": 2.22}, {"member": "SiC (F-43m)", "note": "The charge in mid-gap is 0 in r²SCAN, −1 in HSE06, −1 in rev-vdW-DF2. HSE06's value rests on elemental Y, and a hybrid is poorly suited to a metal with partly filled d bands. HSE06 isn't given the part of the larger supercell's change that it has already gained.", "r²SCAN": 4.46, "HSE06": 4.48, "rev-vdW-DF2": 4.44}, {"member": "SiC (P6_3mc)", "note": "HSE06's value rests on elemental Y, and a hybrid is poorly suited to a metal with partly filled d bands.", "r²SCAN": 3.5, "HSE06": 3.49, "rev-vdW-DF2": 3.51}, {"member": "Si2CN4 (Aea2)", "note": "HSE06's value rests on elemental Y, and a hybrid is poorly suited to a metal with partly filled d bands.", "r²SCAN": 0.04, "HSE06": 0.15, "rev-vdW-DF2": -0.1}, {"member": "Si3N4 (P6_3/m)", "note": "HSE06's value rests on elemental Y, and a hybrid is poorly suited to a metal with partly filled d bands. At a charge of +2 the larger supercell gave no usable energy for its lowest state. It was also given starting structures that our other runs suggested, which other members may have lacked.", "r²SCAN": 1.64, "HSE06": 1.55, "rev-vdW-DF2": 1.72}, {"member": "ZrSiO4 (I4_1/amd)", "note": "HSE06's value rests on elemental Y, and a hybrid is poorly suited to a metal with partly filled d bands. It was also given starting structures that our other runs suggested, which other members may have lacked.", "r²SCAN": 2.91, "HSE06": 2.76, "rev-vdW-DF2": 2.72}, {"member": "Si3N4 (P31c)", "note": "HSE06's value rests on elemental Y, and a hybrid is poorly suited to a metal with partly filled d bands.", "r²SCAN": 1.46, "HSE06": 1.41, "rev-vdW-DF2": 1.48}, {"member": "Si2ON2 (Cmc2_1)", "note": "HSE06's value rests on elemental Y, and a hybrid is poorly suited to a metal with partly filled d bands.", "r²SCAN": 1.25, "HSE06": 1.28, "rev-vdW-DF2": 1.01}, {"member": "HfSiO4 (I4_1/amd)", "note": "HSE06's value rests on elemental Y, and a hybrid is poorly suited to a metal with partly filled d bands. It was also given starting structures that our other runs suggested, which other members may have lacked.", "r²SCAN": 2.9, "HSE06": 2.87, "rev-vdW-DF2": 2.93}, {"member": "SiO2 (P3_221)", "note": "HSE06's value rests on elemental Y, and a hybrid is poorly suited to a metal with partly filled d bands. It was also given starting structures that our other runs suggested, which other members may have lacked.", "r²SCAN": 0.88, "HSE06": 0.96, "rev-vdW-DF2": 0.51}], "agreement": {"margin": 0.1, "all methods": {"on_each_member's_sign": {"agree": 11, "disagree": 0, "too_close_to_tell": 1}, "on_each_pair's_order": {"agree": 63, "disagree": 2, "too_close_to_tell": 1}}, "HSE06 against r²SCAN": {"on_each_member's_sign": {"agree": 11, "disagree": 0, "too_close_to_tell": 1}, "on_each_pair's_order": {"agree": 64, "disagree": 0, "too_close_to_tell": 2}, "mean_difference": 0.005, "mean_absolute_difference_as_percent_of_the_mean_size": 2.8, "mean_absolute_difference_in_changes_between_members_as_percent_of_their_mean_size": 6.4}, "rev-vdW-DF2 against r²SCAN": {"on_each_member's_sign": {"agree": 11, "disagree": 0, "too_close_to_tell": 1}, "on_each_pair's_order": {"agree": 63, "disagree": 1, "too_close_to_tell": 2}, "mean_difference": -0.135, "mean_absolute_difference_as_percent_of_the_mean_size": 7.5, "mean_absolute_difference_in_changes_between_members_as_percent_of_their_mean_size": 13.1}}}]}